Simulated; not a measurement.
{"formula": "Y5InTe4", "space_group": "I4/m", "property": "electric field gradients and quadrupole couplings", "method": {"name": "r²SCAN+rVV10", "program": "dft", "known_error": "In our tests on 74 crystals, 83 quadrupole couplings of various elements lay typically 10% from the measured ones, and within 25% four times in five, though small ones can be far off."}, "notes": ["The gradients are for atoms at rest. Vzz is the tensor's principal value of largest size. A coupling is the size of eQVzz/h, for the isotope's tabulated quadrupole moment Q (Stone, IAEA, INDC(NDS)-0833, 2021). A site's number counts its element's sites in the structure's order.", "Spin–orbit coupling is left out, which can move the gradients at and beside In and Te. In our tests it moved some heavy elements' by next to nothing, and Bi's in Bi₂Se₃ by over half."], "caution": "Some of these results are doubtful; see the notes after them.", "structure": {"cell": {"a": 9.756, "c": 6.146}, "sites": [["Y", "2a", 0, 0, 0], ["Y", "8h", 0.2099, 0.4021, 0], ["In", "2b", 0, 0, 0.5], ["Te", "8h", 0.0959, 0.6973, 0]], "relaxed_in": "r²SCAN+rVV10", "starting_structure": "a calculated one from the Alexandria database"}, "values": {"sites": {"Y1": {"Vzz_1e21_V_per_m2": -6.99, "asymmetry": 0.0}, "Y2": {"Vzz_1e21_V_per_m2": -3.86, "asymmetry": 0.22}, "In": {"Vzz_1e21_V_per_m2": 3.6, "asymmetry": 0.0, "Vzz_axis": "along c (towards a neighbouring Y)", "isotope": "115In", "quadrupole_coupling_size_MHz": 67.3, "highest_NQR_line_MHz": 11.2}, "Te": {"Vzz_1e21_V_per_m2": 3.15, "asymmetry": 0.4}}}, "ground_state": {"method": "r²SCAN+rVV10", "program": "dft", "energy_above_hull_meV_per_atom": 0, "magnetic_order": "none"}, "notes_on_the_results": {"notes": ["By Löwdin's projections, In's p orbital along the axis of Vzz holds 0.92 electrons, and the two across it 0.97 each on average. These counts move charge from anions to cations, so they compare only between sites with like neighbours, and to about 0.03 electron. In our tests an imbalance of under 0.2 electron followed the gradient poorly.", "At Y1, Y2 and Te, a coarser mesh of k-points may change the gradient by up to a quarter, or by 0.04 × 10²¹ V/m² where it is small."]}, "run_times": {"this_property": ["r²SCAN+rVV10 single point with electric field gradients, 2 runs (10 atoms): 18 s (1,296 k-points) and 21 s (768 k-points) on 16 vCPUs (AMD EPYC).", "r²SCAN+rVV10 single point (10 atoms, 320 k-points): 14 s on 16 vCPUs (AMD EPYC).", "Together these used 14 vCPU-minutes."]}}